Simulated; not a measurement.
{"formula": "Ta", "space_group": "Im-3m", "property": "the elastic constants, and the bulk, shear and Young's moduli, in HSE06+D3", "method": {"name": "small strains in HSE06, starting from the crystal as relaxed in HSE06+D3", "program": "dft", "run_in": "HSE06+D3", "as_run": ["The DFT code strained the relaxed crystal in HSE06+D3. Its stresses are corrected for a coarse k-mesh by runs of r²SCAN+rVV10. r²SCAN has next to no gap there, so that correction is rough."], "in_general": "The crystal is relaxed in HSE06, with D3 dispersion if its ground state is in HSE06+D3 or has layers, chains or molecules, and strained slightly along each independent direction, in its magnetic order. Each cell's atoms are relaxed on a coarse k-mesh, and r²SCAN's change of stress on a fine one corrects for that, except in magnetic, correlated or nearly gapless insulators. The moduli are Hill's means at 0 K. The DFT code relaxes the crystal and each strained cell's atoms, and gives the stresses. Our own scripts combine them and fit the constants."}, "caution": "Some of these results are doubtful; see the notes after them.", "values": {"bulk_modulus_in_HSE06+D3_in_GPa": 221, "shear_modulus_in_HSE06+D3_in_GPa": 81, "Young's_modulus_in_HSE06+D3_in_GPa": 217}, "structure": {"cell": {"a": 3.256}, "sites": [["Ta", "2a", 0, 0, 0]], "relaxed_in": "HSE06+D3", "starting_structure": "a measured one from the Crystallography Open Database"}, "notes_on_the_results": {"notes": ["The DFT code strained the relaxed crystal in HSE06+D3. Its stresses are corrected for a coarse k-mesh by runs of r²SCAN+rVV10. r²SCAN has next to no gap there, so that correction is rough.", "Elastic constants in GPa (atoms relaxed under strains of about 2%): C₁₁ = 308, C₁₂ = 178, C₄₄ = 93.8.", "A polycrystal, by Hill's mean: bulk modulus 221 GPa, shear modulus 81.0 GPa, Young's modulus 217 GPa, Poisson's ratio 0.34.", "With 4,096 k-points on the coarse mesh in place of 2,744, the bulk and shear moduli are 226 and 82.2 GPa, and single strains' stiffnesses move by up to 3%.", "Held at the hybrid's lattice and not its own, and with its atoms relaxed, r²SCAN+rVV10 gives a bulk modulus of 236 GPa and a shear modulus of 76.5 GPa."], "on_the_method": {"caveats": ["With 4,096 k-points on the coarse mesh in place of 2,744, the bulk and shear moduli are 226 and 82.2 GPa, and single strains' stiffnesses move by up to 3%."]}}, "run_times": {"this_calculation": ["r²SCAN+rVV10 relaxation in a fixed cell for the elastic constants (1 atom, 29×29×29 k-mesh, 1 step): 4 s on 4 vCPUs (AMD EPYC).", "r²SCAN+rVV10 relaxation in a fixed cell for the elastic constants, 2 runs (1 atom, 29×29×29 k-mesh, 1 step): 9 to 11 s each on 16 vCPUs.", "HSE06+D3 relaxation in a fixed cell for the elastic constants, 2 runs (1 atom, 14×14×14 k-mesh, 1 step): 31 to 63 s each on 16 vCPUs.", "r²SCAN+rVV10 single point for the elastic constants, 6 runs (1 atom): from 3 s (16×16×16 k-mesh) to 16 s (29×29×29 k-mesh) on 4 vCPUs, summing to 39 s.", "HSE06+D3 single point for the elastic constants, 2 runs (1 atom, 16×16×16 k-mesh): 1.8 to 2.4 min each on 16 vCPUs (Intel Xeon).", "Together these used 99 vCPU-minutes."]}}